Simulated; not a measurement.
{"formula": "K3Sr2UTe6", "space_group": "C2/m", "property": "band gap", "method": {"name": "HSE06, without phonons or spin–orbit coupling", "program": "dft", "known_error": "We have no test on such magnets, and in our tests on four magnetic dioxides of actinides HSE06 missed the measured gap by 0.3 eV on average."}, "notes": ["Whether the gap is direct is judged in the zone of the magnetic cell, which is twice as large as the crystal's primitive cell and folds its bands.", "Spin–orbit coupling, which is left out, splits a partly filled f shell, and may change this gap markedly.", "The remaining notes are on the crystal's structure and ground state.", "A partly filled 5f shell has several states in r²SCAN, and a calculation can end in one that is up to 0.1 eV per atom above the lowest, with another gap and another ranking of the magnetic orders.", "The ground state's moments on uranium are the spins alone, without the orbital moments that spin–orbit coupling brings. The real moments on uranium, and their order, may be quite different, or they may vanish.", "r²SCAN+rVV10 can choose the wrong magnetic order, or give one to a crystal that really has none."], "values": {"band_gap_eV": 1.51, "gap_type": "indirect, but nearly direct", "least_direct_gap_eV": 1.53, "band_gap_with_spin_orbit_eV": null}, "structure": {"cell": {"a": 8.08, "b": 13.975, "c": 8.478, "beta": 108.58}, "sites": [["K", "2a", 0, 0, 0], ["K", "4g", 0, 0.3253, 0], ["Sr", "4h", 0, 0.1656, 0.5], ["U", "2d", 0, 0.5, 0.5], ["Te", "4i", 0.2696, 0, 0.719], ["Te", "8j", 0.2254, 0.3467, 0.7171]], "relaxed_in": "r²SCAN+rVV10", "starting_structure": "a calculated one from the Alexandria database"}, "ground_state": {"method": "r²SCAN+rVV10", "program": "dft", "energy_above_hull_meV_per_atom": 0, "band_gap_eV": 1.05, "band_gap_with_spin_orbit_eV": 1.01, "magnetic_order": "antiferromagnetic"}, "notes_on_the_results": {"notes": ["HSE06 with spin–orbit coupling isn't set up here for magnets. The change that the coupling makes in r²SCAN+rVV10 would leave a gap of 1.47 eV, but what it does to this partly filled shell there needn't hold in HSE06."]}, "run_times": {"this_property": ["HSE06 single point with band energies, 2 runs (24 atoms, 8 k-points, bands at 3 k-points, spin-polarised): 11 min each on 32 vCPUs (Intel Xeon).", "PBEsol+U single point, 2 runs (24 atoms, 4 k-points, spin-polarised): 37 s to 5.0 min each on 4 vCPUs (AMD EPYC).", "PBEsol+U search for the lowest filling of the orbitals (24 atoms, 4 k-points, spin-polarised, light settings): 19 min on 4 vCPUs (Intel Xeon).", "Together these used 13 vCPU-hours."]}}